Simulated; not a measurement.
{"formula": "In2S3", "space_group": "I4_1md", "property": "Bader charges", "method": {"name": "r²SCAN+rVV10, with Bader's analysis of the density", "program": "our DFT code", "known_error": "In our tests on over 100 crystals, our DFT code's and VASP's mean charges of an element differed by 0.01 e in the median, and by about 0.3 e at most, in perchlorates, where our DFT code's match a calculation with all the electrons."}, "notes": ["A Bader charge is not an oxidation state: in a salt it's usually smaller, and in an alloy it also counts how the atoms share the space.", "Our own script averages the atoms' charges, and gives any maximum of the density on a bond between two like atoms of a non-metal or metalloid to those atoms.", "The remaining notes are on the crystal's structure and ground state.", "The gap in r²SCAN+rVV10 is typically 20 to 30% too narrow, by our tests."], "values": {"mean_charges_e": {"In": 1.31, "S": -0.87}, "mean_basin_volumes_Å3": {"In": 19.0, "S": 35.0}}, "structure": {"cell": {"a": 7.224, "c": 11.431}, "sites": [["In", "8b", 0, 0.2365, 0], ["S", "4a", 0, 0, 0.621], ["S", "8b", 0, 0.2473, 0.216]], "relaxed_in": "r²SCAN+rVV10", "starting_structure": "a calculated one from the Alexandria database"}, "ground_state": {"method": "r²SCAN+rVV10", "program": "our DFT code", "energy_above_hull_meV_per_atom": 108, "magnetic_order": "none"}, "notes_on_the_results": {"notes": ["The basins leave out 4% of the cell, where the density is under 0.001 electrons per bohr³.", "The remaining notes are on the crystal's structure and ground state.", "The crystal lies 108 meV per atom above another structure of this formula, a measured one (COD 4000813) in space group I4_1/amd."]}, "run_times": {"this_property": ["Our DFT code, r²SCAN+rVV10 single point with Bader charges (10 atoms, 5×5×5 k-mesh): 28 s on 4 vCPUs (AMD EPYC)."]}}